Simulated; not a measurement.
{"formula": "Y3Ru4Si12", "space_group": "Cmce", "property": "vacancy", "of": {"defect": "Y vacancy", "site": ["Y", "4a", 0, 0, 0], "charge": 0}, "method": {"name": "r²SCAN supercell, relaxed in a fixed cell", "program": "dft", "known_error": "In 25 pure metals the vacancy's energy was 0.3 eV from the measured one on average and up to 1.1 eV off; no alloy or metallic compound was checked, and of magnetic compounds only two oxides, whose O vacancies were 0.3 and 0.9 eV too high."}, "notes": ["It is in a supercell of 76 atoms that repeats every 10.1 Å.", "In the compound the chemical potential of Y is at most its element's, and wherever it is lower, the vacancy costs less by as much.", "An element's sites are numbered in the order in which the structure lists them."], "values": {"formation_energy_with_its_atom_put_in_its_element_eV": 3.09, "the_same_with_no_atom_moved_eV": 3.93, "element_as": "hcp Y (space group P6_3/mmc, ferromagnetic in r²SCAN, unlike the real metal; the moments lower that metal by about 40 meV per Y atom)", "change_of_net_moment_muB": 0.0}, "structure": {"cell": {"a": 18.462, "b": 8.107, "c": 8.111}, "sites": [["Y", "4a", 0, 0, 0], ["Y", "8e", 0.25, 0.2467, 0.25], ["Ru", "8d", 0.1689, 0, 0], ["Ru", "8f", 0, 0.127, 0.6273], ["Si", "8d", 0.2944, 0, 0], ["Si", "8f", 0, 0.1661, 0.3342], ["Si", "16g", 0.1171, 0.004, 0.7271], ["Si", "16g", 0.1171, 0.2271, 0.5053]], "relaxed_in": "r²SCAN", "starting_structure": "a calculated one from the Materials Project"}, "ground_state": {"method": "r²SCAN", "program": "dft", "energy_above_hull_meV_per_atom": 6, "magnetic_order": "none"}, "notes_on_the_results": {"notes": ["Of the sites that DFT relaxed, the cheapest is Y1.", "Relaxing moves the nearest atoms: 12 Si by 0.11 Å inwards on average; 6 Ru by 0.05 Å outwards on average.", "A learned potential (PET-OMat) gave DFT its first guesses, and found no other low minimum by pushing the atoms around this vacancy. Also relaxed: Y2, 0.30 eV higher (its largest move is Si's 0.16 Å). That comparison is only on the relaxation's coarser k-points."]}, "run_times": {"this_property": ["The learned potential PET-OMat, relaxations of a supercell with a vacancy (75 atoms, 2 defect positions): 34 s on 16 vCPUs (Intel Xeon).", "r²SCAN relaxation in a fixed cell, 3 runs (18 k-points): from 40 s (76 atoms, 4 steps) to 67 s (75 atoms, 6 steps) on 16 vCPUs (AMD EPYC), summing to 2.5 min.", "r²SCAN single point, 9 runs: from 15 s (38 atoms, 36 k-points) to 2.1 min (75 atoms, 120 k-points) on 16 vCPUs (AMD EPYC), summing to 9.8 min.", "Together these used 3.4 vCPU-hours.", "Its runs, timed or not, include those on the perfect crystal, but not any shared ones behind its element's energy."]}}